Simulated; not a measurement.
{"formula": "ZrS2", "space_group": "P-3m1", "property": "each d shell's own U and V, and the gap and moments with them", "method": {"name": "linear response for U and V, starting from the crystal as relaxed in r²SCAN+rVV10", "program": "dft", "settings": {"element": "Zr"}, "run_in": "PBEsol+U+V", "as_run": ["The DFT code calculated U and V by linear response in PBEsol, without spin and with no atom moved, and repeated that until they were self-consistent."], "by_quantity": ["band gap: PBEsol with its own U and V"], "in_general": "U, the repulsion within a d shell, and V, that with the ligands' p shells, come from their occupations' response to shifted levels, self-consistently in PBEsol, on the ground state's structure and magnetic order. A U belongs to its functional and orbitals, here the 2+ ions'. Gaps missed measured ones by 0.7 eV on average. A 3d oxide's valence top can be falsely O p, as in LiCoO₂. The DFT code calculates the states, their responses and each U and V. Our own scripts take means, gaps and orbitals' shares from its outputs, and the middle of any V that it gives only as a range.", "caveats": ["U and V are calculated, but the orbitals on which they act were chosen here partly for giving gaps nearer to some measured ones, perhaps including this crystal's."]}, "notes": ["The DFT code calculated U and V by linear response in PBEsol, without spin and with no atom moved, and repeated that until they were self-consistent."], "values": {"mean_U_by_linear_response_in_eV": 3.14, "mean_V_to_the_ligands_by_linear_response_in_eV": 0.47, "band_gap_by_PBEsol+U+V_in_eV": 1.46, "largest_moment_of_an_atom_by_PBEsol+U+V_in_μB": 0, "d_share_of_the_valence-band_top_by_PBEsol+U+V_in_%": 0}, "structure": {"cell": {"a": 3.674, "c": 5.86}, "sites": [["Zr", "1a", 0, 0, 0], ["S", "2d", "1/3", "2/3", 0.2462]], "relaxed_in": "r²SCAN+rVV10", "starting_structure": "a calculated one from the Materials Project"}, "notes_on_the_results": {"notes": ["U: Zr 3.14 eV. V: Zr–S 0.47 eV at 2.57 Å.", "Raising the d levels of one Zr atom drives electrons out of its shell at 0.457 per eV with the potential held, and at 0.196 once the other electrons have responded. U is roughly the difference of those two rates' reciprocals.", "Occupations of the natural d orbitals, out of 1: Zr, 2.21 electrons, 0.34 × 2, 0.14 × 3 of each spin.", "Band gap: U and V give 1.46 eV, the same U alone gives 1.32 eV, and plain PBEsol gives 0.77 eV.", "Within 0.3 eV of the k-mesh's band edges, the valence band is 98% S p, and the conduction band 77% Zr d and 12% S p. Here d is counted on the 2+ ions' orbitals."]}, "run_times": {"this_calculation": ["PBEsol+U+V self-consistent Hubbard parameters by DFPT with ground states and bands (3 atoms, 24 k-points, 36-point q-mesh): 32 s on 4 vCPUs (Intel Xeon)."]}}